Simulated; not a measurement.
{"formula": "Na4P4O12·4H2O", "space_group": "P-1", "property": "Seebeck coefficient against doping and temperature", "of": {"carriers": "electrons"}, "method": {"name": "Boltzmann equation at a constant relaxation time, on r²SCAN's bands with spin–orbit coupling", "program": "The DFT code and BoltzTraP2 26.3.1", "known_error": "In our only tests with gaps over 1 eV in r²SCAN, on three oxides and TiCoSb, whose gaps reach 2.2 eV, it fell short of all 14 measured coefficients, typically by a third. Our checks add no k-points between the lines that a note describes, so a value can occasionally be off by several times what they show, above all where many bands cross near an edge, as in a supercell."}, "notes": ["Each mass is that of one parabolic band with as many electrons and the same conductivity or Seebeck coefficient.", "The values without an axis are for grains of all orientations side by side. In so low a symmetry the axes are the conductivity's principal ones, which are found anew at each doping and temperature.", "While one sign of carrier conducts, the coefficient depends on how the relaxation time changes with energy, and not on its length. The second set of values has scattering in proportion to the density of states, which in doped crystals missed measurements by more, nearly always falling short, and sometimes had the wrong sign.", "The highest power factor is sought among the dopings of 10¹⁷ to 10²¹ per cm³ that give the coefficient the carriers' own sign, and leave the Fermi level within 0.5 eV of the gap.", "Doping only moves the Fermi level in the static crystal's bands, which is crude at 10²¹ per cm³. Phonon drag and polarons are left out, and whether the crystal can be so doped or so heated isn't calculated.", "The remaining notes are on the crystal's structure and ground state.", "A real form can lie above another if it is made at high pressure or temperature. DFT can also misrank two forms, as r²SCAN puts rutile above anatase, and hcp Co above bcc.", "The gap in r²SCAN is typically 20 to 30% too narrow, by our tests."], "caution": "Some of these results are doubtful; see the notes after them.", "values": {"net_doping_per_cm3": [1e+18, 1e+19, 1e+20, 1e+21], "seebeck_coefficient_microvolt_per_K": {"300 K": [-415, -223, -74, null], "600 K": [-505, -309, -132, null], "900 K": [-558, -361, -175, null]}, "seebeck_coefficient_with_scattering_by_density_of_states_microvolt_per_K": {"300 K": [-371, -183, -50, null], "600 K": [-459, -264, -96, null], "900 K": [-510, -314, -134, null]}, "seebeck_coefficient_by_axis_microvolt_per_K": {"best conducting": {"300 K": [-415, -223, -74, null], "600 K": [-505, -309, -132, null], "900 K": [-558, -360, -175, null]}, "second": {"300 K": [-415, -223, -74, null], "600 K": [-505, -309, -132, null], "900 K": [-558, -361, -175, null]}, "third": {"300 K": [-415, -224, -74, null], "600 K": [-505, -309, -132, null], "900 K": [-558, -361, -175, null]}}, "conductivity_over_relaxation_time_1e18_per_ohm_m_s": {"300 K": [0.051, 0.51, 5.0, null], "600 K": [0.05, 0.5, 4.9, null], "900 K": [0.049, 0.49, 4.8, null]}, "conductivity_over_relaxation_time_by_axis_1e18_per_ohm_m_s": {"best conducting": {"300 K": [0.053, 0.52, 5.1, null], "600 K": [0.051, 0.51, 5.0, null], "900 K": [0.05, 0.5, 4.9, null]}, "second": {"300 K": [0.052, 0.52, 5.1, null], "600 K": [0.051, 0.51, 5.0, null], "900 K": [0.05, 0.5, 4.9, null]}, "third": {"300 K": [0.049, 0.49, 4.7, null], "600 K": [0.048, 0.48, 4.7, null], "900 K": [0.047, 0.47, 4.6, null]}}, "fermi_level_above_the_conduction_band_bottom_eV": {"300 K": [-0.06, 0.01, 0.14, null], "600 K": [-0.17, -0.05, 0.12, null], "900 K": [-0.31, -0.13, 0.09, null]}, "conductivity_mass_in_electron_masses": {"300 K": [0.55, 0.55, 0.57, null], "600 K": [0.56, 0.56, 0.57, null], "900 K": [0.57, 0.57, 0.58, null]}, "seebeck_mass_in_electron_masses": {"300 K": [0.54, 0.54, 0.55, null], "600 K": [0.55, 0.55, 0.55, null], "900 K": [0.55, 0.55, 0.55, null]}, "highest_power_factor_over_relaxation_time_1e10_W_per_m_K2_s": {"300 K": 3.1, "600 K": 8.6, "900 K": 15}, "doping_at_that_power_factor_per_cm3": {"300 K": 3e+19, "600 K": 1e+20, "900 K": 2e+20}, "seebeck_coefficient_at_that_power_factor_microvolt_per_K": {"300 K": -134, "600 K": -135, "900 K": -137}, "gap_of_these_bands_eV": 5.96}, "structure": {"cell": {"a": 6.319, "b": 6.64, "c": 9.478, "alpha": 93.38, "beta": 103.51, "gamma": 107.63}, "sites": [["Na", "2i", 0.0709, 0.1696, 0.3683], ["Na", "2i", 0.2592, 0.4435, 0.0938], ["H", "2i", 0.1706, 0.8711, 0.0682], ["H", "2i", 0.2084, 0.7854, 0.926], ["H", "2i", 0.2108, 0.3402, 0.7724], ["H", "2i", 0.3295, 0.1932, 0.8469], ["P", "2i", 0.2475, 0.7266, 0.4103], ["P", "2i", 0.489, 0.9019, 0.7142], ["O", "2i", 0.0716, 0.8316, 0.4179], ["O", "2i", 0.1447, 0.7379, 0.0076], ["O", "2i", 0.1773, 0.5122, 0.3257], ["O", "2i", 0.3006, 0.9055, 0.7831], ["O", "2i", 0.2957, 0.1263, 0.1985], ["O", "2i", 0.3269, 0.3392, 0.8594], ["O", "2i", 0.3904, 0.7186, 0.5741], ["O", "2i", 0.4556, 0.8806, 0.356]], "relaxed_in": "r²SCAN", "starting_structure": "a measured one from the Crystallography Open Database"}, "ground_state": {"method": "r²SCAN", "program": "dft", "energy_above_hull_meV_per_atom": 31, "magnetic_order": "none"}, "notes_on_the_results": {"notes": ["The bands have a gap of 5.96 eV, against a gap of 5.96 eV without spin–orbit coupling.", "Within 0.3 eV of their bottom, the conduction bands have minima at Γ (one valley).", "The sums count the calculated bands' states within 1.2 eV of the band edges, with BoltzTraP2's limit on the Fermi function's argument (fd._FD_XMAX) set to 60. For the second set, our script finds the mean squared velocity at each energy in bins of 0.005 meV, on up to eight randomly shifted k-meshes.", "BoltzTraP2 interpolated the bands from 996 k-points that symmetry leaves distinct, and misses further points near the edges by about 1 meV. The crystal's lattice planes lie up to 9.1 Å apart, so each k-point near a band edge was put on a line of 16 across the zone, at right angles to those planes. As a check, the sums were repeated with lines of half as many, and with a Fourier series that is smoother from one line to the next, each time with other random shifts. That changes the given tables of Seebeck coefficients and conductivities by 1% or less, with a coefficient's size taken as at least 86 μV/K and at most 500.", "A null Seebeck coefficient at one doping is where the Fermi level would lie over 0.5 eV beyond the gap, which wasn't calculated.", "The remaining notes are on the crystal's structure and ground state.", "The crystal lies 31 meV per atom above another structure of this formula, a measured one (COD 8000213) in space group P2_1/c."]}, "run_times": {"this_property": ["r²SCAN+SOC single point with band energies, 3 runs (32 atoms, 24 k-points): from 38 s (bands at 7 k-points) to 2.3 min (bands at 111 k-points) on 16 vCPUs (Intel Xeon), summing to 4.4 min.", "r²SCAN+SOC single point with band energies, 4 runs (32 atoms, 24 k-points): from 2.4 min to 5.5 min (both of those: bands at 216 k-points) on 16 vCPUs (Intel Xeon), summing to 17 min.", "BoltzTraP2, band interpolation and Boltzmann transport, 3 runs (32 atoms, 17 bands): from 25 s to 33 s (both of those: 996 irreducible k-points) on 4 vCPUs (AMD EPYC), summing to 89 s.", "BoltzTraP2, band interpolation and search for valleys (32 atoms, 17 bands, 140 irreducible k-points): 8 s on 4 vCPUs (Intel Xeon).", "Together these used 5.9 vCPU-hours."]}}